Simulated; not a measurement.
{"material": "amorphous SiO₂/largely crystalline HfO₂ with an oxide layer of 75% Y and 25% Ti", "family": "dipole layers between amorphous silica and largely crystalline hafnia", "design": {"dopant": "Ti", "codopant": "Y", "share": 75}, "added_cations_1e14_per_cm2": {"Ti": 1.81, "Y": 5.44}, "method": "Learned potentials made this structure. NEP89 quenched the two films, and PET-MAD relaxed them, and then, with every mass set to 25 u, melted the middle of the stack at 5000 K, held it at 3200 K for 4.5 ps, cooled it to 1400 K in 9 ps and then to 100 K, and relaxed it. r²SCAN at 500 eV (PAW, Γ point, dipole correction) then relaxed it for up to 12 steps, towards 0.12 eV/Å. Atoms tagged 0 stayed where the potentials put them, and those tagged 2 moved as one body. The undoped stacks' and crystalline oxides' values were calculated beforehand in the DFT code, with the same PAW files. A threshold shift is the vacuum step of a blank, which is the same stack with a layer of HfO₂, less this stack's.", "check_against_measurements": "This method missed its check: for six elements, differences between mean shifts were 0.32 V off, where 0.25 was allowed and predicting no change gives 0.44. That supports a large change's direction, and not its size. The other quantities are unchecked. Measured with Ti alone, in other stacks: about +0.25 V for 1 nm of its oxide (Maeng et al., Applied Physics Letters 96, 082905, 2010). Measured with Y alone, in other stacks: −0.14 V for 0.1 nm of its oxide, and −0.22 V for 0.7 nm (Zheng et al., IEEE Transactions on Electron Devices, 2022).", "limits": "There is no silicon channel, gate metal or fixed charge, and the layer was put at the interface by hand. The potentials have no explicit long-range electrostatics. PET-MAD's energies favour large dipoles more than r²SCAN's do, so it probably exaggerates differences between layers. The slab's free faces can set its gap. The melt's height is fixed by an assumed volume for each oxide, which the added thickness mostly repeats.", "note": "This is one small glass. Its step scatters from glass to glass by 0.6 to 1.2 V, depending on the layer, so only the mean of many is a prediction. A state's shares are as the DFT code divides it among the atoms, and another division would give other shares.", "zero_of_the_shifts": "The blank only adds HfO₂ to HfO₂, which should shift nothing, yet its vacuum step lies 0.26 ± 0.05 V from that of the stack with no layer, for an unknown cause. So the zero of these shifts is unsure by about that much, and those from the blank were mostly more negative than the measured ones. This layer's mean shift is negative from the blank and positive from the stack with no layer, so the calculation doesn't show which way it moves a threshold.", "threshold_shift_of_all_cells_V": {"mean": -0.217, "standard_error": 0.07, "cells": 128, "mean_from_the_stack_with_no_layer": 0.047}, "r2SCAN": {"vacuum_step_hafnia_less_silica_eV": -1.863, "slab_gap_eV": 3.753, "highest_filled_state_shares": {"O": 0.95, "Si": 0.04, "Hf": 0.0, "Y": 0.01, "Ti": 0.0}, "lowest_empty_state_shares": {"O": 0.3, "Si": 0.0, "Hf": 0.13, "Y": 0.03, "Ti": 0.54}, "threshold_shift_V": 0.568, "largest_force_left_eV_per_angstrom": 0.055, "dopants": {"Ti": {"effective_coordination_number": 3.77, "oxygen_bond_angstrom": 1.821, "share_of_its_oxygens_on_Si": 0.38, "share_of_its_oxygens_on_Hf": 0.38}, "Y": {"effective_coordination_number": 5.74, "oxygen_bond_angstrom": 2.275, "share_of_its_oxygens_on_Si": 0.32, "share_of_its_oxygens_on_Hf": 0.71}}, "Si_O_Si_bridges": 42, "oxygens_on_one_Si": 12, "O_O_bonds": 0}, "structure_from_the_learned_potentials": {"cell_angstrom": [10.5, 10.5, 29.0], "elements": "O O Si O O O O Si O O O Si O O O Si O Si Si O O O O O O O Si O Si Si O O O Si O O Si O Si O Si O O O O Si O O Si O Si O O O O Si O O Si O O Si Si O O Si Si O Si Si O O O O Hf O O O O O O O O O Hf Hf O Hf Hf O O Hf O Hf O O O Hf O Hf Hf O O O O O O Hf Hf O O O Hf Hf O O Hf O Hf O O Hf O O O Hf O O O O Hf Hf O Hf O O O Hf O O O O Hf Hf Y O O O O Y O O Ti Ti Y O O O Y O O Y O O Y", "tags": "100010011000011001001011001001101010111110011001111100111000010011110011221211122212221211122112112121212221221112121211222212211112221121112121111111111111111111111", "positions_angstrom": [[6.401, 9.051, 9.839], [10.329, 9.98, 5.393], [3.38, 1.358, 6.096], [6.757, 5.049, 8.29], [0.568, 9.422, 9.996], [6.169, 8.656, 5.592], [4.841, 9.188, 7.775], [3.203, 8.38, 11.302], [6.579, 6.123, 11.319], [3.032, 5.545, 5.168], [8.821, 7.913, 5.469], [7.364, 7.682, 6.136], [7.902, 3.769, 6.321], [8.422, 7.572, 10.304], [3.291, 2.071, 10.412], [0.332, 0.782, 6.211], [10.494, 8.426, 7.501], [4.238, 2.063, 9.088], [10.331, 9.633, 8.59], [9.469, 2.91, 8.317], [7.962, 2.687, 10.62], [4.723, 3.605, 8.917], [4.274, 5.96, 9.432], [5.32, 0.866, 9.338], [10.488, 4.592, 6.613], [1.016, 7.548, 5.202], [9.393, 3.21, 9.928], [3.54, 8.05, 5.83], [9.413, 3.357, 6.756], [2.771, 5.699, 10.032], [6.905, 1.389, 12.759], [0.295, 0.471, 7.815], [0.017, 2.171, 10.518], [10.304, 8.426, 5.871], [2.248, 7.152, 10.597], [1.853, 0.997, 5.775], [0.61, 9.435, 11.638], [7.218, 8.172, 12.802], [0.116, 1.854, 12.1], [7.157, 3.936, 12.898], [6.896, 0.446, 14.06], [9.912, 2.078, 5.889], [6.963, 6.157, 5.832], [5.334, 4.194, 11.058], [9.674, 4.683, 10.442], [3.625, 4.202, 5.934], [1.872, 6.428, 7.333], [10.364, 8.179, 12.279], [7.758, 8.529, 9.166], [3.82, 9.266, 10.109], [5.511, 4.85, 9.487], [0.009, 0.27, 12.298], [3.558, 1.579, 7.703], [3.666, 2.724, 5.244], [1.514, 4.999, 9.204], [5.079, 9.759, 9.263], [5.251, 5.49, 13.651], [4.324, 0.111, 5.629], [2.386, 6.914, 5.849], [5.187, 4.408, 6.301], [7.48, 7.823, 7.736], [7.806, 7.101, 11.748], [4.714, 9.126, 6.174], [2.556, 3.998, 7.157], [8.833, 6.244, 12.661], [7.832, 2.626, 12.244], [6.038, 4.944, 12.327], [9.99, 6.414, 16.003], [6.7, 4.818, 6.678], [1.29, 4.928, 7.569], [9.332, 2.498, 12.873], [8.744, 9.774, 8.901], [6.474, 5.726, 23.768], [1.223, 8.48, 22.007], [4.568, 6.076, 19.739], [1.215, 5.752, 21.816], [9.909, 4.596, 20.173], [1.804, 7.337, 16.5], [8.273, 10.153, 14.221], [4.727, 8.482, 21.996], [4.726, 0.507, 21.811], [6.474, 0.476, 23.763], [6.48, 6.909, 18.976], [2.971, 5.728, 23.762], [9.976, 9.6, 22.305], [8.222, 1.763, 23.4], [2.976, 4.659, 20.16], [8.222, 7.012, 23.398], [1.239, 0.244, 19.652], [3.057, 9.798, 20.251], [2.95, 7.07, 19.135], [4.723, 1.765, 23.394], [4.722, 3.231, 22.005], [4.598, 0.503, 19.656], [4.692, 10.054, 17.855], [9.973, 8.165, 23.832], [10.109, 9.37, 15.654], [8.413, 0.415, 19.59], [6.471, 8.167, 23.82], [3.177, 8.509, 17.298], [4.723, 7.017, 23.389], [2.793, 4.646, 15.826], [6.471, 2.917, 23.829], [6.55, 4.538, 20.158], [1.219, 3.228, 22.005], [9.97, 5.723, 23.768], [8.229, 8.477, 22.007], [6.369, 6.336, 16.91], [9.968, 4.347, 22.298], [9.97, 2.915, 23.825], [6.48, 10.236, 20.112], [10.204, 1.574, 19.41], [8.264, 5.955, 19.719], [2.97, 4.348, 22.298], [9.95, 9.688, 20.227], [2.977, 8.167, 23.819], [4.772, 0.458, 16.04], [9.977, 0.475, 23.777], [8.934, 0.415, 16.08], [4.096, 2.304, 16.166], [2.971, 2.916, 23.825], [2.976, 9.6, 22.294], [8.229, 0.501, 21.82], [4.724, 5.752, 21.812], [8.636, 9.956, 17.829], [1.222, 1.764, 23.397], [2.978, 0.476, 23.762], [7.795, 2.138, 18.571], [4.749, 4.928, 18.195], [7.249, 7.355, 15.53], [6.428, 3.556, 18.329], [6.473, 4.348, 22.299], [8.22, 3.224, 22.005], [1.22, 7.014, 23.396], [6.844, 1.133, 15.606], [8.062, 4.937, 18.008], [8.221, 5.751, 21.816], [1.187, 5.776, 19.659], [1.111, 5.996, 13.856], [1.141, 4.576, 18.085], [1.219, 0.505, 21.816], [9.991, 6.948, 19.244], [6.48, 9.6, 22.294], [4.452, 4.013, 15.021], [9.778, 3.253, 18.128], [5.503, 10.121, 14.218], [2.168, 9.368, 12.038], [4.156, 2.996, 13.332], [5.029, 2.294, 18.87], [3.072, 3.4, 18.023], [1.49, 2.494, 12.665], [2.63, 4.793, 11.395], [3.047, 3.054, 11.917], [1.183, 5.862, 15.582], [0.309, 5.982, 11.795], [2.608, 1.58, 19.083], [4.22, 7.759, 12.321], [6.105, 4.38, 16.259], [10.328, 8.228, 17.413], [4.705, 7.28, 16.465], [1.501, 9.472, 18.103], [5.378, 7.869, 14.061], [9.931, 2.025, 16.394], [3.365, 9.655, 15.693], [9.082, 7.938, 14.243]]}, "structure_after_r2SCAN": {"cell_angstrom": [10.5, 10.5, 29.0], "elements": "O O Si O O O O Si O O O Si O O O Si O Si Si O O O O O O O Si O Si Si O O O Si O O Si O Si O Si O O O O Si O O Si O Si O O O O Si O O Si O O Si Si O O Si Si O Si Si O O O O Hf O O O O O O O O O Hf Hf O Hf Hf O O Hf O Hf O O O Hf O Hf Hf O O O O O O Hf Hf O O O Hf Hf O O Hf O Hf O O Hf O O O Hf O O O O Hf Hf O Hf O O O Hf O O O O Hf Hf Y O O O O Y O O Ti Ti Y O O O Y O O Y O O Y", "tags": "100010011000011001001011001001101010111110011001111100111000010011110011221211122212221211122112112121212221221112121211222212211112221121112121111111111111111111111", "positions_angstrom": [[6.428, 9.052, 9.834], [10.329, 9.98, 5.393], [3.38, 1.358, 6.096], [6.757, 5.049, 8.29], [0.632, 9.432, 9.958], [6.169, 8.656, 5.592], [4.841, 9.188, 7.775], [3.269, 8.377, 11.274], [6.687, 6.077, 11.22], [3.032, 5.545, 5.168], [8.821, 7.913, 5.469], [7.364, 7.682, 6.136], [7.902, 3.769, 6.321], [8.496, 7.564, 10.231], [3.318, 2.044, 10.399], [0.332, 0.782, 6.211], [10.494, 8.426, 7.501], [4.261, 2.056, 9.072], [10.331, 9.633, 8.59], [9.469, 2.91, 8.317], [8.054, 2.706, 10.589], [4.723, 3.605, 8.917], [4.339, 5.97, 9.414], [5.372, 0.881, 9.3], [10.488, 4.592, 6.613], [1.016, 7.548, 5.202], [9.461, 3.247, 9.901], [3.54, 8.05, 5.83], [9.413, 3.357, 6.756], [2.841, 5.702, 10.002], [7.036, 1.371, 12.652], [0.295, 0.471, 7.815], [0.132, 2.27, 10.504], [10.304, 8.426, 5.871], [2.316, 7.161, 10.556], [1.853, 0.997, 5.775], [0.689, 9.446, 11.591], [7.313, 8.123, 12.719], [0.229, 1.89, 12.069], [7.254, 3.926, 12.872], [7.084, 0.389, 13.914], [9.912, 2.078, 5.889], [6.963, 6.157, 5.832], [5.425, 4.158, 11.023], [9.701, 4.743, 10.348], [3.625, 4.202, 5.934], [1.872, 6.428, 7.333], [10.427, 8.182, 12.193], [7.78, 8.538, 9.148], [3.859, 9.314, 10.11], [5.549, 4.837, 9.466], [0.118, 0.303, 12.227], [3.558, 1.579, 7.703], [3.666, 2.724, 5.244], [1.556, 5.01, 9.208], [5.116, 9.774, 9.247], [5.387, 5.504, 13.565], [4.324, 0.111, 5.629], [2.386, 6.914, 5.849], [5.187, 4.408, 6.301], [7.48, 7.823, 7.736], [7.902, 7.066, 11.665], [4.714, 9.126, 6.174], [2.556, 3.998, 7.157], [8.935, 6.207, 12.571], [7.944, 2.631, 12.201], [6.154, 4.925, 12.253], [10.204, 6.416, 15.913], [6.7, 4.818, 6.678], [1.29, 4.928, 7.569], [9.436, 2.517, 12.847], [8.753, 9.798, 8.906], [6.792, 5.721, 23.547], [1.541, 8.475, 21.787], [4.875, 6.069, 19.534], [1.533, 5.747, 21.596], [10.211, 4.577, 19.955], [2.046, 7.316, 16.321], [8.464, 10.105, 14.041], [5.045, 8.477, 21.775], [5.044, 0.502, 21.59], [6.792, 0.471, 23.543], [6.772, 6.897, 18.794], [3.289, 5.722, 23.541], [10.294, 9.595, 22.084], [8.54, 1.758, 23.18], [3.278, 4.649, 19.949], [8.54, 7.007, 23.177], [1.552, 0.236, 19.44], [3.369, 9.772, 20.036], [3.243, 7.05, 18.94], [5.041, 1.76, 23.174], [5.04, 3.225, 21.785], [4.914, 0.47, 19.447], [4.973, 10.01, 17.652], [10.291, 8.159, 23.612], [10.347, 9.362, 15.454], [8.724, 0.406, 19.373], [6.789, 8.162, 23.599], [3.439, 8.462, 17.117], [5.041, 7.012, 23.169], [3.014, 4.641, 15.664], [6.789, 2.912, 23.608], [6.87, 4.512, 19.948], [1.537, 3.222, 21.784], [10.288, 5.718, 23.547], [8.547, 8.472, 21.787], [6.638, 6.278, 16.741], [10.286, 4.342, 22.077], [10.288, 2.91, 23.605], [6.797, 10.196, 19.902], [10.52, 1.563, 19.172], [8.57, 5.928, 19.505], [3.288, 4.343, 22.077], [10.263, 9.677, 20.001], [3.295, 8.161, 23.598], [4.985, 0.436, 15.866], [10.295, 0.469, 23.556], [9.172, 0.392, 15.87], [4.343, 2.289, 16.049], [3.289, 2.911, 23.604], [3.294, 9.594, 22.073], [8.547, 0.496, 21.599], [5.042, 5.747, 21.592], [8.898, 9.935, 17.623], [1.54, 1.758, 23.176], [3.296, 0.47, 23.541], [8.108, 2.124, 18.372], [5.058, 4.905, 18.006], [7.449, 7.365, 15.397], [6.727, 3.521, 18.116], [6.791, 4.343, 22.079], [8.538, 3.218, 21.784], [1.538, 7.009, 23.176], [7.055, 1.079, 15.459], [8.343, 4.919, 17.793], [8.539, 5.746, 21.595], [1.476, 5.769, 19.444], [1.235, 6.0, 13.72], [1.425, 4.568, 17.879], [1.537, 0.5, 21.595], [10.292, 6.933, 19.05], [6.798, 9.594, 22.074], [4.663, 3.992, 14.891], [10.071, 3.24, 17.883], [5.69, 10.088, 14.064], [2.232, 9.343, 12.038], [4.315, 2.958, 13.243], [5.346, 2.272, 18.713], [3.358, 3.388, 17.865], [1.589, 2.516, 12.679], [2.732, 4.795, 11.364], [3.134, 3.054, 11.886], [1.379, 5.841, 15.438], [0.391, 5.997, 11.661], [2.934, 1.546, 18.875], [4.301, 7.73, 12.261], [6.381, 4.327, 16.066], [10.592, 8.253, 17.236], [4.943, 7.21, 16.323], [1.789, 9.47, 17.898], [5.48, 7.856, 13.986], [10.17, 2.0, 16.164], [3.624, 9.583, 15.5], [9.242, 7.885, 14.132]]}, "run_times": ["melt and quench of 2 cells with the learned potential PET-MAD, 64 runs (165 atoms): 2,120 to 9,281 s each on 4 vCPUs (AMD EPYC, Intel Xeon).", "r²SCAN relaxation, 128 runs (165 atoms): 113 to 1,138 s each on 16 vCPUs (AMD EPYC, Intel Xeon).", "HSE06 single point, 4 runs (165 atoms): 720 to 931 s each on 16 vCPUs (Intel Xeon)."]}